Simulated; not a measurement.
{"formula": "SrScCmO4", "space_group": "Cmc2_1", "property": "band gap", "method": {"name": "HSE06, without phonons or spin–orbit coupling, but for the values that name the coupling", "program": "dft", "known_error": "We have no test on such magnets, and in our tests on four magnetic dioxides of actinides HSE06 missed the measured gap by 0.3 eV on average."}, "notes": ["Whether the gap is direct is judged in the zone of the magnetic cell, which is twice as large as the crystal's primitive cell and folds its bands.", "That is with the moments along c, and is only an estimate, since a magnet's band edges may be other states in the two methods.", "The remaining notes are on the crystal's structure and ground state.", "Nearly all the compounds of Cm from which the hull is built are copies of like elements' compounds, so a missing competing phase is likelier than usual.", "r²SCAN can choose the wrong magnetic order, or give one to a crystal that really has none."], "structure": {"cell": {"a": 5.642, "b": 12.219, "c": 5.838}, "sites": [["Sr", "4a", 0, 0.1054, 0], ["Sc", "4a", 0, 0.2467, 0.4835], ["Cm", "4a", 0, 0.3937, 0.9764], ["O", "4a", 0, 0.0834, 0.4199], ["O", "4a", 0, 0.4305, 0.5855], ["O", "8b", 0.2417, 0.2763, 0.2254]], "relaxed_in": "r²SCAN", "starting_structure": "a guess, made by putting other elements into another crystal's structure, with its cell estimated from like compounds, by learned potentials and a fit to DFT's volumes"}, "values": {"band_gap_eV": 4.96, "gap_type": "direct", "least_direct_gap_eV": 4.96, "band_gap_with_spin_orbit_eV": 4.61}, "ground_state": {"method": "r²SCAN", "program": "dft", "energy_above_hull_meV_per_atom": 48, "band_gap_eV": 3.84, "band_gap_with_spin_orbit_eV": 3.49, "magnetic_order": "antiferromagnetic"}, "notes_on_the_results": {"notes": ["The gap with spin–orbit coupling is HSE06's, less the 0.35 eV that the coupling takes from the gap in r²SCAN on this structure."]}, "run_times": {"this_property": ["HSE06 single point with band energies (28 atoms, 18 k-points, bands at 9 k-points, spin-polarised): 14 min on 16 vCPUs (Intel Xeon)."]}}